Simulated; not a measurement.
{"formula": "CaCoSi2O6", "space_group": "C2/c", "property": "surface energy and band edges", "of": {"face": "(1 1 0)", "termination": "O, with Co at 0.42 Å, O at 0.55 Å and Si at 1.08 Å beneath it as cut"}, "method": {"name": "r²SCAN+U (U = 2.3 eV on Co) on a slab", "program": "dft", "known_error": "Magnets with a gap are untested, and on ten faces of other crystals ionisation energies were on average 0.8 eV too low in r²SCAN and 0.4 eV off in HSE06, and up to 1.7 and 1.1 too low. No slab in those tests had a U."}, "notes": ["The slab was started in the crystal's magnetic order, and no other was tried at the face.", "The moments are sizes, for each element's outermost atoms, however deep those lie. Each is within a sphere whose radius is about 0.4 of its atom's shortest bond, so a change in that bond at the face changes the value by that alone.", "The cut breaks 11.7 Co–O (2.10 to 2.15 Å) and 5.8 Ca–O (2.34 Å) bonds per nm², for the two new faces together.", "In the slab's middle, the orbitals that have a U started from the crystal's own filling. Near its faces they went on from a thinner slab's, which had started from that too. The free atoms were slightly shaken. The outer ions' other fillings weren't searched, and one may lie lower.", "The slab is bare and stoichiometric. A learned potential (PET-OMat) chose its cut and starting positions, from which r²SCAN+U relaxed it, with its middle held. A reconstruction may have been missed.", "The remaining notes are on the crystal's structure and ground state.", "In our tests on oxides, the gap in r²SCAN with a U missed measured ones by 0.5 eV on average, and was about as often too wide as too narrow.", "r²SCAN+U can choose the wrong magnetic order, or give one to a crystal that really has none."], "values": {"surface_energy_J_per_m2": 0.97, "ionisation_energy_eV": 6.73, "electron_affinity_eV": 3.08, "gap_at_face_eV": 3.65, "tensile_surface_stress_averaged_over_directions_N_per_m": 1.5, "outer_atoms_move_out_from_slab_middle_A": {"O": 0.01}, "moment_within_spheres_of_topmost_atoms_μB": {"Co": 2.51}, "their_moment_within_spheres_in_the_crystal_μB": {"Co": 2.63}}, "structure": {"cell": {"a": 9.813, "b": 8.951, "c": 5.262, "beta": 105.63}, "sites": [["Ca", "4e", 0, 0.2017, 0.25], ["Co", "4e", 0, 0.5928, 0.25], ["Si", "8f", 0.2129, 0.0927, 0.768], ["O", "8f", 0.1173, 0.4107, 0.1469], ["O", "8f", 0.1388, 0.249, 0.6766], ["O", "8f", 0.1497, 0.0186, 0.004]], "relaxed_in": "r²SCAN+U (U = 2.3 eV on Co)", "starting_structure": "a measured one from the Crystallography Open Database", "slab": {"atoms": 120, "thickness_A": 19.5, "surface_cell": {"a": 5.26, "b": 13.28, "gamma": 101.4}}}, "ground_state": {"method": "r²SCAN+U", "program": "dft", "energy_above_hull_meV_per_atom": 0, "magnetic_order": "antiferromagnetic"}, "notes_on_the_results": {"notes": ["A calculation of the band edges in HSE06 failed.", "Another cut of this face gives 1.04 J/m²."]}, "run_times": {"this_property": ["The learned potential PET-OMat, first guess at the structure, which DFT may not use (40 atoms): 9 s on 4 vCPUs (Intel Xeon).", "The learned potential PET-OMat, screening and relaxations of candidate slabs, 5 runs: from 9 s (at most 96 atoms) to 18 min (at most 200 atoms, 11 faces) on 16 vCPUs (Intel Xeon), summing to 30 min.", "r²SCAN+U relaxation in a fixed cell, 10 runs (spin-polarised): from 73 s (40 atoms, 32 k-points, 5 steps) to 27 min (80 atoms, 8 k-points, cell with vacuum, 13 steps) on 16 vCPUs (AMD EPYC), summing to 75 min.", "r²SCAN+U single point, 13 runs (spin-polarised): from 15 s (40 atoms, 32 k-points) to 5.0 min (120 atoms, 12 k-points, cell with vacuum) on 16 vCPUs (AMD EPYC), summing to 23 min.", "r²SCAN+U single point with band energies, 5 runs (spin-polarised): from 10 s (40 atoms, 16 k-points, bands at 1 k-point) to 8.8 min (120 atoms, 8 k-points, bands at 22 k-points, cell with vacuum) on 16 vCPUs (AMD EPYC), summing to 26 min.", "HSE06 single point with band energies (40 atoms, 16 k-points, bands at 2 k-points, spin-polarised): 74 s on 16 vCPUs (AMD EPYC).", "HSE06 single point, unfinished, 3 runs (80 atoms, spin-polarised, cell with vacuum): from 10 h to 20 h (both of those: 3 k-points) on 16 vCPUs (AMD EPYC), summing to 40 h.", "HSE06 single point, with its SCF unconverged (80 atoms, 6 k-points, spin-polarised, cell with vacuum): 20 min on 16 vCPUs (AMD EPYC).", "Together these used 687 vCPU-hours.", "These runs were for 4 cuts of its faces together."]}}